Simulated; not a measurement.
{"film": "hydrogenated amorphous silicon carbide (SiC:H) with 42% H", "guest": "Ge", "charge": "0", "method": "Plane-wave PAW DFT in our DFT code, at Γ, in fixed periodic cells with one added atom of the guest. Many starts were proposed by a learned potential, and r²SCAN found every structure here, with a cutoff of 330 eV, coarse grids and a held total spin. Energies are single points at those structures, with a free spin and the program's search for lower electronic states, in r²SCAN, r²SCAN+rVV10 and PBEsol at 570 eV, and in HSE06 and DD-PBE0 at 510 eV. (The cutoffs are smooth, and the program's warnings quote their upper ends, 10% higher.) Another method may prefer another site, spin or path than r²SCAN's. DD-PBE0 is PBE0 with 1/ε∞ of exact exchange, here 0.24. A full shell with a wide gap was tested for a magnetic state only in r²SCAN. There is no spin–orbit coupling, and no thermal or zero-point term. A cell's highest filled and lowest empty Kohn–Sham levels are given where they lie at the guest, shifted for its images, which can put them outside the gap.", "cells": "The film is modelled by 5 periodic cells, with no surface, which were chosen from 12 for a low energy and a wide gap. Each was built from chosen groups, with no dangling bond, by Wooten, Winer and Weaire's bond switching on our own rough springs, at a chosen 1.95 g/cm³, so its chemistry is assumed, and a deposited film has more defects. The learned potential PET-MAD-S 1.6 then relaxed each, with or without a brief anneal, and kept whichever of 70 or more local disturbances lowered it, and r²SCAN+rVV10 relaxed it to zero stress. This record uses 3 of them.", "check_against_measurements": "This film and charge haven't been checked. In the method's main check, which it missed, singly charged ions' barriers in SiO₂ and As₂Se₃ were about a quarter too low. Six looser comparisons were from 56% too low to 31% too high, and four disputed or doubtful measurements were missed by factors of 2 to 9.", "known_errors": "Cells' barriers scatter by a median 21% of their mean. A missed chain leaves a barrier too high, and a missed site too low. Searched twice as hard from another seed, 11 barriers under 2.8 eV moved by a mean of 7% (37% at worst). Higher ones are usually too high: 11 moved by a mean of 12% (39% at worst), mostly downwards. The RPA, at r²SCAN's structures, differed from 113 full shells' barriers by a mean of 4%, and VASP's r²SCAN from 14 barriers by 1%. In cells four times as large, 9 barriers at charge +1 moved by a mean of 1.4%, and 3 other saddles weren't found again. Real films have rarer and deeper traps, and other defects, than a few small cells do.", "film_alone": {"atoms_in_a_cell": {"Si": 40, "C": 44, "H": 60}, "density_g_per_cm3": 1.98, "r²SCAN_permittivity_at_Γ_as_a_median_of_three_cells": {"static": 5.76, "optical": 4.25}, "gap_at_Γ_eV": {"r²SCAN": 3.09, "r²SCAN+rVV10": 3.06, "PBEsol": 2.67, "HSE06": 3.7, "DD-PBE0": 4.37}}, "definitions": "A cell's barrier is the highest top on the lowest chain of hops found that takes the guest from its lowest site to a site at least 10 Å away, and counts from the lowest site. The search, in r²SCAN, pulled the guest from the low sites in many directions, ran elastic bands between some of them, converged the saddles that mattered, and relaxed to both sides of each. The other methods were run only at the first site and r²SCAN's one or two highest tops, so they can miss their own highest. It's that atom's own barrier, with no field and no other defect. The charge is the whole cell's, and the barrier has no correction for its images. The film's strain energy is that of its atoms as they stand, with the guest taken away, over the untouched film. Its lasting change compares the last site with the first, each emptied and relaxed. Two of the film's atoms count as bonded up to 0.33 Å over their covalent radii's sum, unless both are Si, Ge, B or P and they share two or more N, O or C neighbours. A bond is listed as broken or made only if their distance also changes by over 0.5 Å, and a metal's contacts with metals, Si or Ge aren't listed.", "this_charge's_mean_energy_over_the_stablest_at_mid-gap_eV": {"r²SCAN": 0.0, "HSE06": 0.0}, "mean_barrier_eV": {"r²SCAN": 3.34, "r²SCAN+rVV10": 3.3, "PBEsol": 2.98, "HSE06": 3.44, "DD-PBE0": 3.44}, "methods_spread_percent_of_r²SCAN's": 14, "methods_agree_on_the_cells'_order": true, "rates": {"about": "log₁₀ of the rate a second of such a move, from each method's mean barrier, with an assumed prefactor of 10¹³ a second, no field, and the film and the charge unchanged. An error of 0.2 eV is 1.5 powers of ten at 400 °C.", "100 °C": {"r²SCAN": -32.1, "r²SCAN+rVV10": -31.6, "PBEsol": -27.2, "HSE06": -33.5, "DD-PBE0": -33.5, "r²SCAN's_slowest_and_fastest_cells": [-45.2, -25.1]}, "400 °C": {"r²SCAN": -12.0, "r²SCAN+rVV10": -11.7, "PBEsol": -9.3, "HSE06": -12.8, "DD-PBE0": -12.8, "r²SCAN's_slowest_and_fastest_cells": [-19.2, -8.1]}}, "by_cell": {"cell 1": {"search": "9 paths that a learned potential proposed, 492 pulls (134 of them drawing together atoms of the film that had lost a bond) and 33 bands met 172 sites and 56 converged saddles, in 22,287 force calls, of which the last 7,655 gained little or nothing.", "barrier_eV": {"r²SCAN": 2.9, "r²SCAN+rVV10": 2.86, "PBEsol": 2.59, "HSE06": 3.02, "DD-PBE0": 3.03}, "r²SCAN": {"lowest_site": {"film's_bonds_changed": {"broken": {"Si–C": 1, "Si–H": 1}}, "neighbours_Å": "H 1.51, C 1.98, Si 2.32, Si 2.33", "cell's_moment_μB": 0, "film's_strain_energy_eV": 6.73, "atoms_within_3.6_Å_of_the_guest_xyz": "H 1.37 0.57 -0.26; C -0.19 -0.18 1.96; Si 0.49 -2.25 -0.28; Si -1.73 1.56 0.09; H -0.88 0.58 2.30; H 0.75 0.04 2.45; H 1.51 2.48 0.58; H -3.06 -0.40 0.46; H -1.81 0.30 -2.63; Si -0.84 -1.79 2.56; H -0.47 2.85 -1.48; H 2.13 2.21 -1.05; C -0.67 -3.00 1.04; H -2.78 -1.42 -1.08; H 0.84 1.76 -2.72; C 2.37 -2.39 0.13; C -3.38 0.59 0.11; C 2.41 2.49 -0.04; C -1.44 3.03 -1.00; H 1.96 -1.41 2.59; H 2.60 0.04 2.45"}, "highest_top": {"distance_from_the_lowest_site_Å": 2.3, "film's_bonds_changed_since_then": {"made": {"Si–C": 1, "Si–H": 1}}, "neighbours_Å": "H 1.81", "cell's_moment_μB": 0.0, "guest's_Hirshfeld_moment_μB": 0.01, "film's_strain_energy_eV": 0.71, "atoms_within_3.6_Å_of_the_guest_xyz": "H -1.04 -0.84 1.22; H 0.54 1.19 1.83; H 0.17 2.01 -1.00; Si -1.06 1.46 -1.78; H -0.82 -1.02 -2.33; C -0.43 -0.09 -2.74; Si -0.40 -2.22 1.65; H 0.66 -0.15 -2.76; H -2.84 0.35 -0.64; H -0.60 0.01 2.97; H 2.55 -1.67 -0.34; H 2.95 0.68 0.59; H -1.38 2.75 0.68; H -1.28 -2.85 -0.64; C 1.15 2.05 2.15; H 1.28 2.70 1.28; C -0.58 -3.24 0.10; H 0.40 -3.31 -0.38; C -2.87 1.23 -1.28; Si 2.84 -1.60 1.11; C 1.43 -2.41 2.09"}, "hops": [{"top_eV": 2.9, "neighbours_at_the_top_Å": "H 1.81", "next_site_eV": 0.14, "neighbours_there_Å": "H 1.53, H 1.54, C 2.01, Si 2.47", "guest_moves_Å": 3.1, "film's_largest_move_Å": 3.3, "lesser_sites_passed": 4}, {"top_eV": 2.85, "neighbours_at_the_top_Å": "H 1.81, H 1.92", "next_site_eV": 0.48, "neighbours_there_Å": "H 1.58, H 1.80, C 2.15", "guest_moves_Å": 2.1, "film's_largest_move_Å": 2.6, "lesser_sites_passed": 5}, {"top_eV": 2.0, "neighbours_at_the_top_Å": "H 2.06, H 2.07", "next_site_eV": 0.45, "neighbours_there_Å": "H 1.57, H 1.76, Si 2.41", "guest_moves_Å": 2.2, "film's_largest_move_Å": 2.0, "lesser_sites_passed": 2}, {"top_eV": 2.53, "neighbours_at_the_top_Å": "H 2.04, H 2.04, H 2.07", "next_site_eV": 0.02, "neighbours_there_Å": "H 1.53, C 2.00, Si 2.41, Si 2.45", "guest_moves_Å": 4.4, "film's_largest_move_Å": 2.2, "lesser_sites_passed": 2}, {"top_eV": 2.73, "neighbours_at_the_top_Å": "H 1.60, C 2.07, C 2.32", "next_site_eV": 0.54, "neighbours_there_Å": "H 1.54, C 1.97, C 2.05, Si 2.35", "guest_moves_Å": 1.9, "film's_largest_move_Å": 3.6, "lesser_sites_passed": 7}, {"top_eV": 2.37, "neighbours_at_the_top_Å": "H 1.57, C 1.94, Si 2.35", "next_site_eV": 1.03, "neighbours_there_Å": "C 1.95, Si 2.35", "guest_moves_Å": 1.7, "film's_largest_move_Å": 2.1}], "film's_bonds_changed_at_the_end": {"broken": {"Si–C": 1}, "made": {"Si–C": 1, "Si–H": 1}}, "lasting_change_in_the_film_eV": 0.0}}, "cell 2": {"search": "8 paths that a learned potential proposed, 565 pulls (173 of them drawing together atoms of the film that had lost a bond) and 18 bands met 243 sites and 50 converged saddles, in 26,024 force calls, of which the last 14,255 gained little or nothing.", "barrier_eV": {"r²SCAN": 4.31, "r²SCAN+rVV10": 4.25, "PBEsol": 3.83, "HSE06": 4.39, "DD-PBE0": 4.39}, "r²SCAN": {"lowest_site": {"film's_bonds_changed": {"broken": {"Si–Si": 1, "Si–C": 1}}, "neighbours_Å": "C 1.94, Si 2.32, Si 2.35, Si 2.38", "cell's_moment_μB": 0, "film's_strain_energy_eV": 4.34, "atoms_within_3.6_Å_of_the_guest_xyz": "C -0.81 0.86 -1.53; Si -0.08 1.85 1.40; Si -1.84 -1.24 0.79; Si 0.94 -1.74 1.31; H -0.11 1.55 -1.99; H 0.59 -2.41 -0.92; H 2.37 0.79 -1.34; Si -2.22 1.72 -0.52; C -0.72 -2.52 1.59; H 2.17 2.36 -0.70; Si -1.67 -0.05 -2.84; H 3.10 0.56 0.99; C -1.25 3.03 0.45; C 1.68 -0.86 2.73; H 1.96 -2.69 0.79; H 0.49 3.10 -1.57; Si 2.56 0.72 2.36; C 0.14 -3.38 -1.14"}, "highest_top": {"distance_from_the_lowest_site_Å": 2.0, "film's_bonds_changed_since_then": {"made": {"Si–C": 1}}, "neighbours_Å": "H 1.96, Si 2.39", "cell's_moment_μB": 0, "film's_strain_energy_eV": 1.49, "atoms_within_3.6_Å_of_the_guest_xyz": "H -0.93 0.81 1.52; C -1.84 0.34 1.11; H 1.79 0.99 0.80; Si -2.23 0.09 -0.87; H -0.39 -1.11 -2.09; H 0.32 -2.49 0.85; C -1.41 -1.39 -1.80; H -0.41 2.74 0.14; H 2.77 -0.27 0.54; H 0.81 2.26 -1.73; C 2.25 1.97 0.65; H 1.29 -1.61 2.35; Si 0.25 -0.88 3.12; H 1.61 2.64 1.23; C -0.37 -3.33 0.67; Si -1.41 -3.03 -0.86; H -0.41 1.25 -3.25"}, "hops": [{"top_eV": 4.31, "neighbours_at_the_top_Å": "H 1.96, Si 2.39", "next_site_eV": 2.43, "neighbours_there_Å": "H 1.57, Si 2.32", "guest_moves_Å": 3.9, "film's_largest_move_Å": 2.0, "lesser_sites_passed": 1}, {"top_eV": 3.61, "neighbours_at_the_top_Å": "H 1.58, Si 2.39", "next_site_eV": 2.25, "neighbours_there_Å": "H 1.59, H 1.90, Si 2.35", "guest_moves_Å": 2.2, "film's_largest_move_Å": 0.3, "lesser_sites_passed": 1}, {"top_eV": 3.94, "neighbours_at_the_top_Å": "H 1.99, H 2.06", "next_site_eV": 1.79, "neighbours_there_Å": "H 1.58, H 1.85, Si 2.41", "guest_moves_Å": 2.8, "film's_largest_move_Å": 1.7}, {"top_eV": 3.6, "neighbours_at_the_top_Å": "H 1.96, H 1.99, H 2.07", "next_site_eV": 2.5, "neighbours_there_Å": "H 1.57, H 2.06, Si 2.42", "guest_moves_Å": 1.8, "film's_largest_move_Å": 1.7}, {"top_eV": 3.22, "neighbours_at_the_top_Å": "H 1.57, Si 2.41", "next_site_eV": 2.46, "neighbours_there_Å": "H 1.57, H 2.06, Si 2.44", "guest_moves_Å": 0.6, "film's_largest_move_Å": 2.5, "lesser_sites_passed": 2}, {"top_eV": 3.87, "neighbours_at_the_top_Å": "H 1.94, C 2.27, Si 2.42", "next_site_eV": 2.43, "neighbours_there_Å": "H 1.58, H 2.04, Si 2.31", "guest_moves_Å": 2.9, "film's_largest_move_Å": 2.0}], "film's_bonds_changed_at_the_end": {"broken": {"Si–H": 1}, "made": {"Si–Si": 1, "Si–C": 1}}, "lasting_change_in_the_film_eV": 0.0}}, "cell 3": {"search": "14 paths that a learned potential proposed, 275 pulls (51 of them drawing together atoms of the film that had lost a bond) and 11 bands met 164 sites and 56 converged saddles, in 15,058 force calls, of which the last 7,397 gained little or nothing.", "barrier_eV": {"r²SCAN": 2.82, "r²SCAN+rVV10": 2.78, "PBEsol": 2.53, "HSE06": 2.9, "DD-PBE0": 2.91}, "r²SCAN": {"lowest_site": {"film's_bonds_changed": {"broken": {"Si–C": 1, "C–H": 1}}, "neighbours_Å": "H 1.55, C 1.96, C 1.98, Si 2.41", "cell's_moment_μB": 0, "film's_strain_energy_eV": 7.53, "atoms_within_3.6_Å_of_the_guest_xyz": "H -0.48 -0.15 -1.46; C -1.33 -0.95 1.08; C 1.63 -1.10 0.18; Si -0.42 2.20 0.88; H -1.35 -1.95 0.65; H 1.58 1.11 -1.58; H 1.87 -1.42 -0.83; H 1.33 -1.99 0.71; H 2.15 1.97 0.18; H -1.69 1.54 -2.02; Si -3.01 -0.23 0.62; H -0.15 1.09 3.00; Si -0.76 -1.29 2.85; Si 3.19 -0.20 0.77; C 2.72 1.58 1.03; C 0.06 2.12 2.68; H -0.13 -2.74 -2.15; H 0.38 3.41 -1.06"}, "highest_top": {"distance_from_the_lowest_site_Å": 1.4, "film's_bonds_changed_since_then": {"made": {"Si–C": 1, "C–H": 1}}, "neighbours_Å": "H 1.83, H 2.01", "cell's_moment_μB": 0.0, "guest's_Hirshfeld_moment_μB": 0.05, "film's_strain_energy_eV": 0.61, "atoms_within_3.6_Å_of_the_guest_xyz": "H 1.75 0.49 -0.22; H -0.46 -0.99 1.69; H -1.78 1.40 -0.56; H 1.61 1.11 1.62; C -0.94 -0.25 2.41; H 1.22 -0.74 -2.28; Si -0.61 1.73 2.30; H 0.31 2.97 0.35; Si 2.34 1.23 -1.47; H -0.14 -3.02 -0.67; H 2.00 -2.28 0.74; C 1.89 -0.02 -2.78; Si -2.80 -0.31 1.94; C -2.74 1.92 -0.76; H -1.63 0.33 -3.06; C 2.39 0.93 2.36; H 1.22 -2.45 2.29; C 0.20 3.29 1.39; H -1.71 -3.16 0.10"}, "hops": [{"top_eV": 2.36, "neighbours_at_the_top_Å": "H 1.55, C 1.96, Si 2.41", "next_site_eV": 0.79, "neighbours_there_Å": "C 1.99, Si 2.44", "guest_moves_Å": 0.7, "film's_largest_move_Å": 2.9}, {"top_eV": 2.82, "neighbours_at_the_top_Å": "H 1.83, H 2.01", "next_site_eV": 0.77, "neighbours_there_Å": "H 1.59, H 1.83, C 2.05", "guest_moves_Å": 2.7, "film's_largest_move_Å": 2.0, "lesser_sites_passed": 2}, {"top_eV": 2.47, "neighbours_at_the_top_Å": "H 2.06", "next_site_eV": 0.78, "neighbours_there_Å": "H 1.58, H 1.91, Si 2.42", "guest_moves_Å": 4.8, "film's_largest_move_Å": 2.1, "lesser_sites_passed": 2}, {"top_eV": 2.7, "neighbours_at_the_top_Å": "Si 2.76", "next_site_eV": 1.15, "neighbours_there_Å": "C 2.00, Si 2.39", "guest_moves_Å": 3.1, "film's_largest_move_Å": 2.1}, {"top_eV": 2.49, "neighbours_at_the_top_Å": "C 1.96, Si 2.37", "next_site_eV": 1.56, "neighbours_there_Å": "C 1.99, Si 2.34", "guest_moves_Å": 2.4, "film's_largest_move_Å": 1.5}, {"top_eV": 2.69, "neighbours_at_the_top_Å": "C 2.27, C 2.28, Si 2.36, Si 2.60", "next_site_eV": 1.91, "neighbours_there_Å": "H 1.56, H 1.91, H 2.10, Si 2.50", "guest_moves_Å": 4.6, "film's_largest_move_Å": 2.2, "lesser_sites_passed": 3}], "film's_bonds_changed_at_the_end": {"broken": {"Si–H": 1}, "made": {"Si–C": 1, "C–H": 1}}, "lasting_change_in_the_film_eV": -3.03}}}, "doubts": ["Some of these results are doubtful; see the notes after them."], "notes_on_the_results": {"doubts": ["In cell 3 the single points put the barrier far from the search's own, so an electronic state probably differs."]}, "run_times": ["further relaxations at one charge, in r²SCAN at the searches' cutoff, in our DFT code, 3 runs (145 atoms): 1,019 to 4,065 s each on 8 vCPUs (AMD EPYC, Intel Xeon).", "a stretch of the search for hops, in r²SCAN at the searches' cutoff, in our DFT code, 9 runs (145 atoms): 2,171 to 7,485 s each on 16 vCPUs (AMD EPYC, AMD EPYC 9755, Intel Xeon).", "searches for saddles and their ends with a learned potential, and not DFT, 6 runs (145 atoms): 379 to 801 s each on one shared H100.", "saddles from proposed paths, in r²SCAN at the searches' cutoff, in our DFT code, 3 runs (145 atoms): 3,831 to 10,263 s each on 8 vCPUs (AMD EPYC 9755, Intel Xeon).", "bands that could complete a lower chain, in r²SCAN at the searches' cutoff, in our DFT code, 4 runs (145 atoms): 33 to 72 s each on one H100.", "a stretch of the search for hops, in r²SCAN at the searches' cutoff, in our DFT code, 2 runs (145 atoms): 830 to 1,292 s each on one H100.", "single points in r²SCAN, with the search for lower states, in our DFT code, 10 runs (144 to 145 atoms): 34 to 658 s each on 8 vCPUs (AMD EPYC 9755).", "single points in r²SCAN, then r²SCAN+rVV10, then PBEsol, with the search for lower states, in our DFT code, 8 runs (145 atoms): 130 to 670 s each on 8 vCPUs (AMD EPYC 9755, Intel Xeon 6975P-C).", "single points in HSE06, then DD-PBE0, with the search for lower states, in our DFT code, 8 runs (145 atoms): 24 to 47 s each on one H100.", "relaxations of the film with the guest taken out, in r²SCAN at the searches' cutoff, in our DFT code, 3 runs (144 atoms): 238 to 279 s each on 4 vCPUs (AMD EPYC 9755)."]}